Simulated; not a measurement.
{"formula": "BaNiO3", "space_group": "P6_3/mmc", "property": "Seebeck coefficient against doping and temperature", "of": {"carriers": "holes"}, "method": {"name": "Boltzmann equation at a constant relaxation time, on r²SCAN+U's bands with spin–orbit coupling", "program": "The DFT code and BoltzTraP2 26.3.1", "known_error": "In our only tests with gaps over 1 eV in r²SCAN, on three oxides and TiCoSb, whose gaps reach 2.2 eV, it fell short of all 14 measured coefficients, typically by a third."}, "notes": ["Each mass is that of one parabolic band with as many holes and the same conductivity or Seebeck coefficient.", "The values without an axis are for grains of all orientations side by side.", "While one sign of carrier conducts, the coefficient depends on how the relaxation time changes with energy, and not on its length. The second set of values has scattering in proportion to the density of states, which in doped crystals missed measurements by more, nearly always falling short, and sometimes had the wrong sign.", "Doping only moves the Fermi level in the static crystal's bands, which is crude at 10²¹ per cm³. Phonon drag and polarons are left out, and whether the crystal can be so doped or so heated isn't calculated.", "The remaining notes are on the crystal's structure and ground state.", "In a compound of low-spin Fe, Co or Ni without moments, the gap in r²SCAN+U can be too wide as well as too narrow."], "caution": "Some of these results are doubtful; see the notes after them.", "values": {"net_doping_per_cm3": [1e+18, 1e+19, 1e+20, 1e+21], "seebeck_coefficient_microvolt_per_K": {"300 K": [732, 534, 339, 167], "600 K": [839, 641, 443, 252], "900 K": [886, 688, 489, 293]}, "seebeck_coefficient_with_scattering_by_density_of_states_microvolt_per_K": {"300 K": [639, 442, 252, 95], "600 K": [758, 560, 364, 180], "900 K": [823, 625, 427, 236]}, "seebeck_coefficient_by_axis_microvolt_per_K": {"a": {"300 K": [736, 538, 344, 174], "600 K": [849, 651, 454, 262], "900 K": [895, 696, 498, 302]}, "c": {"300 K": [722, 523, 327, 149], "600 K": [808, 610, 412, 218], "900 K": [851, 654, 455, 259]}}, "conductivity_over_relaxation_time_1e18_per_ohm_m_s": {"300 K": [0.0078, 0.078, 0.78, 7.5], "600 K": [0.0068, 0.068, 0.67, 6.6], "900 K": [0.0058, 0.058, 0.58, 5.7]}, "conductivity_over_relaxation_time_by_axis_1e18_per_ohm_m_s": {"a": {"300 K": [0.0084, 0.084, 0.83, 8.1], "600 K": [0.0077, 0.077, 0.77, 7.6], "900 K": [0.0069, 0.069, 0.69, 6.8]}, "c": {"300 K": [0.0067, 0.067, 0.67, 6.1], "600 K": [0.0049, 0.049, 0.49, 4.5], "900 K": [0.0036, 0.036, 0.36, 3.4]}}, "undoped_seebeck_coefficient_microvolt_per_K": {"900 K": 40}, "undoped_seebeck_coefficient_with_scattering_by_density_of_states_microvolt_per_K": {"900 K": null}, "undoped_seebeck_coefficient_by_axis_microvolt_per_K": {"a": {"900 K": 478}, "c": {"900 K": -606}}, "undoped_conductivity_over_relaxation_time_1e18_per_ohm_m_s": {"900 K": 0.00012}, "undoped_conductivity_over_relaxation_time_by_axis_1e18_per_ohm_m_s": {"a": {"900 K": 0.00011}, "c": {"900 K": 0.00015}}, "undoped_carriers_of_each_sign_per_cm3": {"900 K": 1.1e+16}, "fermi_level_below_the_valence_band_top_eV": {"300 K": [-0.14, -0.08, -0.02, 0.05], "600 K": [-0.36, -0.24, -0.12, 0.01], "900 K": [-0.61, -0.43, -0.25, -0.06]}, "conductivity_mass_in_electron_masses": {"300 K": [3.6, 3.6, 3.6, 3.8], "600 K": [4.2, 4.2, 4.2, 4.3], "900 K": [4.9, 4.9, 4.9, 5.0]}, "seebeck_mass_in_electron_masses": {"300 K": [6.3, 6.4, 6.5, 7.2], "600 K": [7.3, 7.3, 7.3, 7.4], "900 K": [7.0, 7.0, 7.0, 6.9]}, "highest_power_factor_over_relaxation_time_1e10_W_per_m_K2_s": {"300 K": 21, "600 K": 42, "900 K": 49}, "doping_at_that_power_factor_per_cm3": {"300 K": 1e+21, "600 K": 1e+21, "900 K": 1e+21}, "seebeck_coefficient_at_that_power_factor_microvolt_per_K": {"300 K": 167, "600 K": 252, "900 K": 293}, "gap_of_these_bands_eV": 1.94}, "structure": {"cell": {"a": 5.65, "c": 4.779}, "sites": [["Ba", "2c", "1/3", "2/3", 0.25], ["Ni", "2a", 0, 0, 0], ["O", "6h", 0.8531, 0.7062, 0.25]], "relaxed_in": "r²SCAN+U (U = 2.4 eV on Ni)", "starting_structure": "a calculated one from the Materials Project"}, "ground_state": {"method": "r²SCAN+U", "program": "dft", "energy_above_hull_meV_per_atom": 0, "magnetic_order": "none"}, "notes_on_the_results": {"notes": ["The bands have a gap of 1.94 eV, against a gap of 1.95 eV without spin–orbit coupling.", "Within 0.3 eV of their top, the valence bands have maxima at Γ (one valley, shared by 2 bands), at Γ (one valley, 0.08 eV lower), at A (one valley, 0.16 eV lower), at A (one valley, 0.22 eV lower) and further off at other points. Valleys with a barrier of under 15 meV between them count as one. Where two bands cross, the interpolation can make the crossing look like a valley.", "The sums count the calculated bands' states within 1.2 eV of the band edges, with BoltzTraP2's limit on the Fermi function's argument (fd._FD_XMAX) set to 60. For the second set, our script finds the mean squared velocity at each energy in bins of 0.005 meV, on up to eight randomly shifted k-meshes.", "BoltzTraP2 interpolated the bands from 100 k-points that symmetry leaves distinct, and misses further points near the edges by about 2 meV. As a check, the sums were repeated with those further points in the interpolation, with other random shifts. That changes the given tables of Seebeck coefficients and conductivities by 6% or less, with a coefficient's size taken as at least 86 μV/K and at most 500. Any that it changes by over 10%, or doesn't give, is null, as is an axis's coefficient wherever its conductivity is. So is any mass or power factor that rests on one, or itself changes by over 10%, or whose best doping isn't settled.", "The undoped values hang on the gap, and the coefficient above all on the assumption that electrons and holes have the same relaxation time. At 900 K they hold only for a perfect crystal, since a real one's defects can outnumber so few carriers. At 300 and 600 K so few carriers cross the gap that they aren't given.", "The highest power factor is sought among the dopings of 10¹⁷ to 10²¹ per cm³ that give the coefficient the carriers' own sign, and leave the Fermi level within 0.5 eV of the gap. At 300, 600 and 900 K it is still rising at one of those limits.", "The remaining notes are on the crystal's structure and ground state.", "The crystal's relaxation began in space group P6_3mc with 10 atoms in the primitive cell, and ended within 0.03 Å of the higher symmetry of space group P6_3/mmc."]}, "run_times": {"this_property": ["r²SCAN+U+SOC single point with band energies, 2 runs (10 atoms, 80 k-points): 17 s (bands at 40 k-points) and 24 s (bands at 80 k-points) on 16 vCPUs (AMD EPYC).", "r²SCAN+U+SOC single point with band energies (10 atoms, 80 k-points, bands at 12 k-points): 83 s on 4 vCPUs (Intel Xeon).", "BoltzTraP2, band interpolation and Boltzmann transport, 2 runs (10 atoms, 12 bands): 13 s (100 irreducible k-points) and 16 s (132 irreducible k-points) on 4 vCPUs (AMD EPYC).", "BoltzTraP2, band interpolation and search for valleys (10 atoms, 12 bands, 100 irreducible k-points): 4 s on 4 vCPUs (AMD EPYC).", "Together these used 19 vCPU-minutes."]}}